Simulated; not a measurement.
{"formula": "YPd3Al2", "space_group": "P6/mmm", "property": "Bader charges", "method": {"name": "r²SCAN, with Bader's analysis of the density", "program": "our DFT code", "known_error": "In our tests on over 100 crystals, our DFT code's and VASP's mean charges of an element differed by 0.01 e in the median, and by about 0.3 e at most, in perchlorates, where our DFT code's match a calculation with all the electrons."}, "notes": ["A Bader charge is not an oxidation state: in a salt it's usually smaller, and in an alloy it also counts how the atoms share the space.", "Our own script averages the atoms' charges, and gives any maximum of the density on a bond between two like atoms of a non-metal or metalloid to those atoms.", "Electrons between the atoms, as in an electride, count as an atom's unless the density has a maximum there."], "caution": "The crystal's structure or ground state is in some doubt; see the notes after the results.", "structure": {"cell": {"a": 5.544, "c": 3.924}, "sites": [["Y", "1a", 0, 0, 0], ["Pd", "3g", 0.5, 0, 0.5], ["Al", "2c", "1/3", "2/3", 0]], "relaxed_in": "r²SCAN", "starting_structure": "a calculated one from the Alexandria database"}, "values": {"mean_charges_e": {"Y": 1.79, "Pd": -1.68, "Al": 1.62}, "mean_basin_volumes_Å3": {"Y": 16.4, "Pd": 24.0, "Al": 8.0}}, "ground_state": {"method": "r²SCAN", "program": "our DFT code", "energy_above_hull_meV_per_atom": 65, "magnetic_order": "none"}, "notes_on_the_results": {"notes": ["The remaining notes are on the crystal's structure and ground state.", "The crystal lies 65 meV per atom above another structure of this formula, one from OQMD in space group P6_3/mmc."]}, "run_times": {"this_property": ["Our DFT code, r²SCAN single point with Bader charges (6 atoms, 1,053 k-points): 14 s on 4 vCPUs (Intel Xeon)."]}}